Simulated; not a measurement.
{"formula": "La4As3Te", "space_group": "Pmmm", "property": "relaxed structure and formation energy", "method": {"name": "r²SCAN+rVV10", "program": "dft", "known_error": "On compounds with a large volume per atom in our tests, it missed measured formation enthalpies by 0.06 eV per atom and volumes by 1.7% on average. Its competing phases and elements may have used any of our builds. Put on one zero, their energies agreed within 0.13 meV per atom in nine of ten, but about one magnetic run in fifty ended in another state."}, "notes": ["A learned potential took the relaxation's first steps, and DFT finished it. No distortion of lower symmetry was looked for, except any that an order of spins or orbitals brings, so the crystal may be unstable against one.", "The values with spin–orbit coupling rest on a further run, with no atom moved. All the others leave it out.", "The hull is built from a list of measured and predicted phases of these elements, in the same method. Most of those were relaxed by a learned potential and then loosely by DFT, which in a few left the potential's cell as it was.", "The states at the Fermi level are averaged over about 0.1 eV.", "A label such as La1 counts that element's sites, in the structure's order.", "The formation energy is relative to double hcp La, grey As and trigonal Te.", "Our list of phases has no other structure of this formula, so none was compared."], "structure": {"cell": {"a": 4.398, "b": 6.25, "c": 8.865}, "sites": [["La", "1a", 0, 0, 0], ["La", "1c", 0, 0, 0.5], ["La", "2t", 0.5, 0.5, 0.2317], ["As", "1e", 0, 0.5, 0], ["As", "2s", 0.5, 0, 0.2512], ["Te", "1g", 0, 0.5, 0.5]], "relaxed_in": "r²SCAN+rVV10", "before_relaxation": {"source": "a calculated one from the Alexandria database", "space_group": "Pmmm", "cell": {"a": 4.407, "b": 6.271, "c": 8.882}, "sites": [["La", "1a", 0, 0, 0], ["La", "1c", 0, 0, 0.5], ["La", "2t", 0.5, 0.5, 0.2322], ["As", "1e", 0, 0.5, 0], ["As", "2s", 0.5, 0, 0.2509], ["Te", "1g", 0, 0.5, 0.5]]}}, "values": {"formation_energy_eV_per_atom": -1.865, "energy_above_hull_meV_per_atom": 19, "cohesive_energy_eV_per_atom": 5.44, "band_gap_eV": 0.0, "states_at_fermi_level_per_eV_per_atom": 0.28, "unenhanced_sommerfeld_coefficient_mJ_per_K2_per_mol_of_atoms": 0.65, "density_g_per_cm3": 6.19, "volume_Å3_per_atom": 30.45, "magnetic_order": "none", "formation_energy_with_spin_orbit_eV_per_atom": -1.865, "band_gap_with_spin_orbit_eV": 0.0, "states_at_fermi_level_with_spin_orbit_per_eV_per_atom": 0.28, "dimensions_of_bonding": 3, "is_polar": false, "nearest_neighbours_Å": {"La–As": 3.01, "La–Te": 3.12}, "neighbours": {"La1": "6 As (2 at 3.12 and 4 at 3.13 Å) [LaAs₆ octahedron]", "La2": "4 As at 3.11 Å and 2 Te at 3.12 Å [LaAs₄Te₂ octahedron]", "La3": "4 As (2 at 3.01 and 2 at 3.13 Å) and 2 Te at 3.24 Å [LaAs₄Te₂ octahedron, angles 86 to 94°]", "As1": "6 La (4 at 3.01 and 2 at 3.12 Å)", "As2": "6 La (2 at 3.11 and 4 at 3.13 Å)", "Te": "6 La (2 at 3.12 and 4 at 3.24 Å)"}, "lowest_mixture_of_other_formulas": [{"formula": "La5As4Te", "space_group": "C2/m", "share_of_atoms": 0.625, "formation_energy_eV_per_atom": -1.876, "structure_is_by_analogy": true}, {"formula": "La3As2Te", "space_group": "P-3m1", "share_of_atoms": 0.375, "formation_energy_eV_per_atom": -1.896, "structure_is_from": "OQMD"}], "energy_above_that_mixture_meV_per_atom": 19}, "notes_on_the_results": {"notes": ["Through its 6 As, La1 shares edges with 12 La, and corners with 6 La (La–As–La 180°). Through their 4 As and 2 Te, La2 and La3 each share edges with 12 La, and corners with 6 La (La–As/Te–La 174 to 180°).", "The relaxed crystal is itself among the listed phases, one from Alexandria.", "No lower state came from starting with parallel spins."]}, "run_times": {"relaxation_and_ground_state": ["The learned potential PET-MAD, first guess at the structure, which DFT may not use (8 atoms): 15 s on 4 vCPUs (AMD EPYC).", "r²SCAN+rVV10 single point, 5 runs (8 atoms): from 11 s (36 k-points, spin-polarised) to 33 s (360 k-points) on 4 vCPUs (AMD EPYC), summing to 90 s.", "r²SCAN+rVV10 relaxation (8 atoms, 144 k-points, 4 steps): 10 s on 16 vCPUs (AMD EPYC).", "r²SCAN+rVV10 single point with band energies (8 atoms, 200 k-points, bands at 192 k-points): 19 s on 16 vCPUs (AMD EPYC).", "r²SCAN+rVV10 single point with density of states (8 atoms, 108 k-points, 864-point k-mesh for the density of states): 16 s on 16 vCPUs (AMD EPYC).", "r²SCAN+rVV10+SOC single point with density of states (8 atoms, 108 k-points, 864-point k-mesh for the density of states): 43 s on 16 vCPUs (AMD EPYC).", "Together these used 30 vCPU-minutes."]}}